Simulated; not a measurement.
{"formula": "Bi3O4F", "space_group": "P2/c", "property": "band gap under pressure", "method": {"name": "r²SCAN, from cells of slightly less and more volume with the shape and atoms relaxed, at 0 K", "program": "dft", "known_error": "In our tests of r²SCAN on nine mostly stiff crystals without moments, the gap's dE/d ln V was on average 1.0 eV from the measured one and its dE/dP 7 meV per GPa, though a soft crystal's error per GPa can be many times that."}, "notes": ["The slopes leave out spin–orbit coupling, which can change them.", "The remaining notes are on the crystal's structure and ground state.", "With spin–orbit coupling a gap in r²SCAN is usually too narrow, so it needn't be nearer the real one than the gap without."], "caution": "Some of these results are doubtful; see the notes after them.", "values": {"gap_slope_with_pressure_meV_per_GPa": null, "gap_slope_with_log_volume_eV": null, "least_direct_gap_slope_with_log_volume_eV": null, "hydrostatic_bulk_modulus_GPa": 32.1}, "structure": {"cell": {"a": 9.195, "b": 5.624, "c": 5.659, "beta": 98.47}, "sites": [["Bi", "2e", 0, 0.2003, 0.25], ["Bi", "4g", 0.3105, 0.2906, 0.8671], ["O", "4g", 0.1305, 0.082, 0.949], ["O", "4g", 0.2134, 0.4336, 0.534], ["F", "2f", 0.5, 0.3896, 0.25]], "relaxed_in": "r²SCAN", "starting_structure": "a calculated one from the Materials Project"}, "ground_state": {"method": "r²SCAN", "program": "dft", "energy_above_hull_meV_per_atom": 14, "band_gap_eV": 2.73, "band_gap_with_spin_orbit_eV": 2.56, "magnetic_order": "none"}, "notes_on_the_results": {"notes": ["With 2% less and more volume (steps of 0.02 in ln V), and the shape and atoms relaxed, the pressure changes by +0.67 and −0.62 GPa, which is a bulk modulus of 32.1 GPa. Each 1% of volume changes a by 0.15%, b by 0.58% and c by 0.27%, and the angles too.", "The r²SCAN gap changes by +25 meV when squeezed and by −14 meV when stretched. Those make no single slope. The squeezed side alone gives a dE/d ln V of −1.27 eV and the stretched side −0.70, and neither counts as a result.", "The least direct gap changes by +20 meV when squeezed and by −12 meV when stretched. Those make no single slope. The squeezed side alone gives a dE/d ln V of −1.00 eV and the stretched side −0.60, and neither counts as a result.", "The remaining notes are on the crystal's structure and ground state.", "Learned potentials relaxed some other structures of this formula and put them higher, and DFT didn't calculate them, so one may still be lower.", "Without spin–orbit coupling, a wide gap in r²SCAN of an oxide of Bi is typically within about 10% of the measured edge of absorption."]}, "run_times": {"this_property": ["r²SCAN relaxation in a fixed cell, 9 runs (16 atoms, 140 k-points): from 10 s (1 step) to 30 s (5 steps) on 16 vCPUs (AMD EPYC), summing to 2.9 min.", "r²SCAN single point with band energies, 3 runs (16 atoms, 36 k-points, bands at 45 k-points): 7 to 9 s each on 16 vCPUs (AMD EPYC), summing to 23 s.", "Together these used 53 vCPU-minutes."]}}